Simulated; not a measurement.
{"formula": "Na(H2)(SH)", "space_group": "Pmc2_1", "property": "electric field gradients and quadrupole couplings", "method": {"name": "r²SCAN+rVV10", "program": "dft", "known_error": "In our tests on 74 crystals, 83 quadrupole couplings of various elements lay typically 10% from the measured ones, and within 25% four times in five, though small ones can be far off."}, "notes": ["The gradients are for atoms at rest. Vzz is the tensor's principal value of largest size. A coupling is the size of eQVzz/h, for the isotope's tabulated quadrupole moment Q (Stone, IAEA, INDC(NDS)-0833, 2021). A site's number counts its element's sites in the structure's order.", "Our tests had no ²H.", "The remaining notes are on the crystal's structure and ground state.", "The gap in r²SCAN+rVV10 is typically 20 to 30% too narrow, by our tests."], "values": {"sites": {"Na": {"Vzz_1e21_V_per_m2": 2.33, "asymmetry": 0.04, "Vzz_axis": "along b", "isotope": "23Na", "quadrupole_coupling_size_MHz": 5.85, "highest_NQR_line_MHz": 2.93}, "H1": {"Vzz_1e21_V_per_m2": 2.2, "asymmetry": 0.0, "isotope": "2H", "quadrupole_coupling_size_MHz": 0.152, "highest_NQR_line_MHz": 0.114}, "H2": {"Vzz_1e21_V_per_m2": 3.16, "asymmetry": 0.01, "isotope": "2H", "quadrupole_coupling_size_MHz": 0.218, "highest_NQR_line_MHz": 0.164}, "H3": {"Vzz_1e21_V_per_m2": 3.22, "asymmetry": 0.0, "isotope": "2H", "quadrupole_coupling_size_MHz": 0.223, "highest_NQR_line_MHz": 0.167}, "S": {"Vzz_1e21_V_per_m2": 18.4, "asymmetry": 0.01, "isotope": "33S", "quadrupole_coupling_size_MHz": 30.9, "highest_NQR_line_MHz": 15.5}}}, "structure": {"cell": {"a": 4.022, "b": 11.619, "c": 4.015}, "sites": [["Na", "2a", 0, 0.1637, 0], ["H", "2b", 0.5, 0.0422, 0.4149], ["H", "2b", 0.5, 0.3679, 0.0762], ["H", "2b", 0.5, 0.4143, 0.9477], ["S", "2b", 0.5, 0.1543, 0.5016]], "relaxed_in": "r²SCAN+rVV10", "starting_structure": "a calculated one from the Alexandria database"}, "ground_state": {"method": "r²SCAN+rVV10", "program": "dft", "energy_above_hull_meV_per_atom": 49, "magnetic_order": "none"}, "notes_on_the_results": {"notes": ["Among the atoms of Na, Vzz lies along 2 different directions."]}, "run_times": {"this_property": ["r²SCAN+rVV10 single point with electric field gradients (10 atoms, 196 k-points): 15 s on 4 vCPUs (Intel Xeon)."]}}